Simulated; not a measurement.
{"formula": "Rb2NpBr2Cl4", "space_group": "I4/mmm", "property": "relaxed structure and formation energy", "method": {"name": "r²SCAN+rVV10", "program": "dft", "known_error": "On compounds of Pa to Cm in our tests, with or without rVV10, it missed over 50 measured formation enthalpies by 0.07 to 0.08 eV per atom and 147 volumes by 2.2% on average."}, "notes": ["A learned potential took the relaxation's first steps, and DFT finished it. No distortion of lower symmetry was looked for, except any that an order of spins or orbitals brings, so the crystal may be unstable against one.", "The values with spin–orbit coupling rest on a further run, with no atom moved and the spins started along c. All the others leave it out. With Pa to Cm we haven't tested the coupling's effect on the formation energy against measurement, and it can differ much between functionals and between programs.", "The hull is built from a list of measured and predicted phases of these elements, in the same method. Most of those were relaxed by a learned potential and then loosely by DFT, which in a few left the potential's cell as it was.", "In our tests the cohesive energies of Th to Cm missed by up to 1 eV per atom.", "The formation energy is relative to bcc Rb, α-Np, solid Br₂ and Cl₂ molecules.", "Our list of phases has no other structure of this formula, so none was compared.", "A partly filled 5f shell has several states in r²SCAN, and a calculation can end in one that is up to 0.1 eV per atom above the lowest, with another gap and another ranking of the magnetic orders.", "The moments on neptunium are the spins alone, without the orbital moment, which opposes the spin and is usually as large or larger. The real moments on neptunium, and their order, may be quite different, or they may vanish.", "Neptunium has no stable isotope, so this crystal is radioactive.", "Its gap is called direct or indirect in the zone of the magnetic cell, which is twice as large as the crystal's primitive cell and folds its bands. r²SCAN puts the filled 5f levels of neptunium too high and the empty ones too low, so the real gap may be much wider than r²SCAN's, as it was by 1.5 to 2 eV in our tests of three dioxides.", "With spin–orbit coupling a gap in r²SCAN+rVV10 is usually too narrow, so it needn't be nearer the real one than the gap without.", "r²SCAN+rVV10 can choose the wrong magnetic order, or give one to a crystal that really has none."], "caution": "Some of these results are doubtful; see the notes after them.", "values": {"formation_energy_eV_per_atom": -2.174, "energy_above_hull_meV_per_atom": 7, "cohesive_energy_eV_per_atom": 3.82, "band_gap_eV": 1.87, "gap_is_direct": true, "least_direct_gap_eV": 1.87, "density_g_per_cm3": 4.11, "volume_Å3_per_atom": 31.85, "magnetic_order": "antiferromagnetic", "kind_of_order_is_decided_in_this_method": false, "net_moment_μB_per_formula_unit": 0.0, "formation_energy_with_spin_orbit_eV_per_atom": -2.172, "band_gap_with_spin_orbit_eV": 1.65, "dimensions_of_bonding": 3, "is_polar": false, "nearest_neighbours_Å": {"Np–Cl": 2.59, "Np–Br": 2.76, "Rb–Br": 3.67}, "neighbours": {"Rb": "4 Br at 3.67 Å and 8 Cl at 3.72 Å [RbBr₄Cl₈ cuboctahedron]", "Np": "4 Cl at 2.59 Å and 2 Br at 2.76 Å [NpCl₄Br₂ octahedron]", "Br": "1 Np at 2.76 Å and 4 Rb at 3.67 Å", "Cl": "1 Np at 2.59 Å and 4 Rb at 3.72 Å"}, "lowest_mixture_of_other_formulas": [{"formula": "Rb2NpCl6", "space_group": "P6_3mc", "share_of_atoms": 0.667, "formation_energy_eV_per_atom": -2.336, "structure_is_by_analogy": true}, {"formula": "Rb2NpBr6", "space_group": "P4/mnc", "share_of_atoms": 0.333, "formation_energy_eV_per_atom": -1.873, "structure_is_by_analogy": true}], "energy_above_that_mixture_meV_per_atom": 7}, "structure": {"cell": {"a": 7.339, "c": 10.645}, "sites": [["Rb", "4d", 0, 0.5, 0.25], ["Np", "2a", 0, 0, 0], ["Br", "4e", 0, 0, 0.2593], ["Cl", "8h", 0.2494, 0.2494, 0]], "relaxed_in": "r²SCAN+rVV10", "before_relaxation": {"source": "a calculated one from the Alexandria database", "space_group": "I4/mmm", "cell": {"a": 7.622, "c": 11.025}, "sites": [["Rb", "4d", 0, 0.5, 0.25], ["Np", "2a", 0, 0, 0], ["Br", "4e", 0, 0, 0.2528], ["Cl", "8h", 0.2412, 0.2412, 0]]}}, "notes_on_the_results": {"notes": ["Its orders lie further apart than couplings of spins could put them, mostly by their fillings of the 5f orbitals, so the order is in doubt."]}, "run_times": {"relaxation_and_ground_state": ["The learned potential PET-OMat, first guess at the structure, which DFT may not use (9 atoms): 16 s on 4 vCPUs (Intel Xeon).", "r²SCAN+rVV10 single point, 7 runs: from 17 s (9 atoms, 3×3×3 k-mesh, light settings) to 81 s (9 atoms, 5×5×5 k-mesh, spin-polarised) on 4 vCPUs (Intel Xeon), summing to 5.2 min.", "r²SCAN+rVV10 single point, 3 runs (18 atoms, spin-polarised): from 24 s to 49 s (both of those: 32 k-points, light settings) on 16 vCPUs (Intel Xeon), summing to 1.7 min.", "r²SCAN+rVV10 relaxation (9 atoms, 3×3×3 k-mesh, spin-polarised, 5 steps): 2.3 min on 4 vCPUs (Intel Xeon).", "r²SCAN+rVV10 relaxation, 2 runs (spin-polarised): 24 s (18 atoms, 3×3×3 k-mesh, 2 steps) and 66 s (9 atoms, 5×5×5 k-mesh, 6 steps) on 16 vCPUs.", "r²SCAN+rVV10 single point with band energies, 3 runs (18 atoms, spin-polarised): from 43 s (18 k-points, bands at 11 k-points) to 59 s (64 k-points, bands at 29 k-points) on 16 vCPUs (Intel Xeon), summing to 2.4 min.", "r²SCAN+rVV10+SOC single point with band energies, 2 runs (18 atoms, 18 k-points): 2.2 min (bands at 11 k-points) and 13 min (with a search for the band edges over many further k-points) on 16 vCPUs (Intel Xeon).", "Together these used 6.1 vCPU-hours."]}}